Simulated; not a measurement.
{"material": "Ni₂Ge on α-Ga₂O₃(11-20)", "family": "contacts to zinc oxide and gallium oxide", "design": {"semiconductor": "alpha-Ga2O3", "face": "(11-20)", "contact": "Ni2Ge"}, "name": "Ni₂Ge on α-Ga₂O₃(11-20)", "semiconductor": "alpha-Ga2O3", "semiconductor_face": "(11-20)", "contact": "Ni2Ge", "contact_structure": "Co₂Si type", "contact_space_group": "Pnma", "spin": "none, so any magnetic order is left out", "terminating_element": null, "segregated_element": null, "method": "Periodic cells of alternating semiconductor and contact, each with two interfaces and its own orientation of the contact, which takes the strain. The learned potential PET-MAD chose each cell's endings and arrangement. Our DFT code then relaxed all but the semiconductor's middle in r²SCAN (PAW, 480 eV). A barrier joins r²SCAN's Fermi level to the bulk's HSE06 band edges through the electrostatic potential in that middle, with spin–orbit coupling in the valence edge. It and the interface energy are means of the cell's two interfaces. The interface energy is against the bulk semiconductor and the strained contact, whose strain energy is the learned potential's, at the chemical potentials given, which are in the middle of any range that is left free, and against the pure element for any added atoms. That with no reservoir has each cell at the potentials that favour it least, of those that the two crystals allow. A relaxation has settled once its forces are under 0.12 eV/Å and the next step promises under 0.03 eV, or once they are under 0.35 eV/Å and two steps have gained under 0.03 eV.", "check_against_measurements": {"summary": "This method failed its comparison with measurements on such contacts. Against published electron barriers of 28 contacts on ZnO and β-Ga₂O₃, it was 0.57 eV off (root mean square), and 0.28 eV too low on average. The difference between two contacts was 0.75 eV off, which is worse than the 0.25 eV of predicting none, as it makes barriers vary with the metal far more than measured ones do. Compounds and interface energies are unchecked. That comparison came before the search was made to favour stoichiometric faces, and a rerun of most of its cases was still worse than predicting none. The calculated gaps of ZnO and β-Ga₂O₃ are only 2.50 and 4.19 eV, against a measured 3.35 (as quoted in Allen's thesis, University of Canterbury, 2008) and 4.88 (as quoted by Mock et al., Physical Review B 96, 245205, 2017), so hole barriers are probably too low. So these values are this method's, and aren't known to be a real contact's.", "properties": {}}, "notes": ["with one cell, the barrier is that of the arrangement found, and another search could give a different one", "every interface is clean and at 0 K; the search lets the outer 3 to 4 Å of each crystal mix, which for a reactive metal can take up most or all of the contact, as that may be only 11 Å thick", "the search is short and can miss the lowest arrangement, and the barriers have no image lowering or band bending", "the k-mesh is shifted to leave out the zone's centre, so states at a band's very edge aren't sampled; a negative barrier means that the Fermi level lies in the band, and its size is rough", "VASP supplied the band edges' small steps from the k-mesh to the true extrema, and the spin–orbit shift", "in choosing the cells, any more or less O than a stoichiometric face has was priced at whichever end of the semiconductor's range of chemical potentials favours it least"], "electron_barrier_eV": 1.68, "hole_barrier_eV": 2.95, "hse06_band_gap_eV": 4.62, "interface_energy_J_per_m2": 2.05, "interface_energy_with_no_reservoir_J_per_m2": 2.17, "values_are": "means over the cells", "cells_without_a_result": 0, "barrier_standard_error_eV": 0.47, "barrier_standard_error_is": "from the difference between a cell's two interfaces", "chemical_potentials_against_the_elements_eV": {"Ga": -2.59, "O": -1.72, "Ni": -0.19, "Ge": -0.39}, "cells": [{"contact_face": "(001)", "contact_strains_percent": [6.4, -5.8], "area_angstrom2": 38.7, "formula": "Ga32Ge20Ni37O48", "electron_barrier_eV": 1.68, "hole_barrier_eV": 2.95, "interface_energy_J_per_m2": 2.05, "rough_electron_barriers_at_the_semiconductors_upper_and_lower_faces_from_the_field_in_its_middle_eV": [1.21, 2.15], "depth_of_the_deepest_atom_whose_bonding_differs_from_the_bulks_angstrom": 4.3, "k_mesh": [6, 4, 1], "largest_force_eV_per_angstrom": 0.089, "relaxation_settled": true, "thickest_mixed_layer_angstrom": 0.5, "contact_atoms": 57, "contact_atoms_over_3.6_angstrom_from_the_semiconductors": 45, "structure_from_the_learned_potential": {"lattice_angstrom": [[5.325, 0.0, 0.0], [0.659, 7.264, 0.0], [1.941, 1.437, 39.077]], "species": ["Ni", "Ni", "Ni", "Ni", "Ge", "Ge", "Ni", "Ni", "Ni", "Ge", "Ge", "Ga", "Ga", "O", "O", "O", "O", "O", "O", "Ga", "Ga", "Ga", "Ga", "O", "O", "O", "O", "O", "O", "Ga", "Ga", "Ga", "Ga", "O", "O", "O", "O", "O", "O", "Ga", "Ga", "Ga", "Ga", "O", "O", "O", "O", "O", "O", "Ga", "Ga", "Ga", "Ga", "O", "O", "O", "O", "O", "O", "Ga", "Ga", "Ga", "Ga", "O", "O", "O", "O", "O", "O", "Ga", "Ga", "Ga", "Ga", "O", "O", "O", "O", "O", "O", "Ga", "Ga", "Ga", "Ga", "O", "O", "O", "O", "O", "O", "Ge", "Ga", "Ga", "Ni", "Ge", "Ni", "Ni", "Ni", "Ni", "Ni", "Ge", "Ge", "Ni", "Ni", "Ni", "Ni", "Ge", "Ge", "Ni", "Ni", "Ni", "Ni", "Ge", "Ge", "Ni", "Ni", "Ni", "Ni", "Ge", "Ge", "Ni", "Ni", "Ni", "Ni", "Ge", "Ge", "Ni", "Ni", "Ni", "Ni", "Ge", "Ge", "Ni", "Ni", "Ni", "Ni", "Ge", "Ge"], "cartesian_positions_angstrom": [[2.986, 3.024, -13.074], [3.28, 6.599, -12.982], [0.682, 6.705, -12.605], [0.331, 2.97, -12.565], [1.698, 4.828, -11.734], [1.466, 1.08, -11.655], [3.878, 1.212, -11.497], [4.104, 4.64, -11.397], [2.288, 2.951, -10.634], [5.142, 6.486, -10.414], [3.655, 4.092, -9.18], [1.189, 2.52, -8.632], [1.371, 6.387, -8.519], [4.756, 3.126, -8.13], [2.999, 5.413, -8.127], [0.969, 0.82, -7.931], [0.549, 5.494, -7.13], [2.129, 2.982, -7.017], [3.524, 0.708, -6.915], [4.07, 2.496, -6.361], [4.435, 6.256, -6.215], [1.989, 4.671, -6.17], [1.741, 1.033, -6.186], [3.897, 4.342, -5.57], [2.493, 6.498, -5.487], [5.529, 1.818, -5.291], [2.836, 1.842, -4.689], [1.201, 4.344, -4.473], [5.135, 6.544, -4.462], [1.357, 2.582, -3.738], [4.298, 1.05, -3.738], [4.627, 4.682, -3.738], [1.687, 6.214, -3.738], [0.873, 0.713, -2.982], [4.781, 2.919, -2.982], [3.157, 5.448, -2.76], [5.819, 5.448, -2.225], [3.536, 0.713, -2.003], [2.119, 2.919, -2.003], [4.349, 6.214, -1.246], [1.965, 4.682, -1.246], [1.635, 1.05, -1.246], [4.019, 2.582, -1.246], [3.865, 4.345, -0.489], [2.449, 6.551, -0.489], [5.49, 1.816, -0.267], [2.827, 1.816, 0.267], [1.203, 4.345, 0.489], [5.111, 6.551, 0.489], [1.357, 2.582, 1.246], [4.298, 1.05, 1.246], [4.627, 4.682, 1.246], [1.687, 6.214, 1.246], [0.873, 0.713, 2.003], [4.781, 2.919, 2.003], [3.157, 5.448, 2.225], [0.494, 5.448, 2.76], [3.536, 0.713, 2.982], [2.119, 2.919, 2.982], [4.349, 6.214, 3.738], [1.965, 4.682, 3.738], [1.635, 1.05, 3.738], [4.019, 2.582, 3.738], [3.86, 4.345, 4.512], [2.446, 6.553, 4.502], [5.488, 1.816, 4.733], [2.824, 1.81, 5.266], [1.197, 4.357, 5.49], [5.096, 6.554, 5.492], [1.34, 2.58, 6.204], [1.665, 6.221, 6.212], [4.271, 1.045, 6.264], [4.616, 4.696, 6.245], [0.852, 0.706, 6.994], [4.78, 2.924, 7.005], [3.14, 5.465, 7.227], [5.785, 5.447, 7.779], [2.126, 2.89, 7.946], [3.547, 0.714, 8.042], [1.998, 4.668, 8.625], [1.64, 1.031, 8.684], [4.03, 2.61, 8.731], [4.346, 6.162, 8.853], [2.407, 6.57, 9.502], [3.807, 4.323, 9.568], [0.2, 1.892, 9.738], [2.688, 1.817, 10.29], [1.194, 4.367, 10.341], [5.074, 6.76, 10.515], [1.216, 2.737, 11.079], [1.437, 6.104, 11.064], [3.982, 1.05, 11.476], [4.035, 4.214, 11.575], [3.388, 6.044, 12.888], [5.255, 2.426, 12.953], [2.637, 2.75, 13.006], [0.946, 6.345, 13.362], [3.73, 0.661, 13.967], [4.249, 4.298, 14.097], [1.28, 4.237, 14.27], [1.249, 0.985, 14.262], [2.787, 6.144, 15.225], [2.66, 2.572, 15.386], [5.463, 6.124, 15.691], [5.247, 2.528, 15.634], [3.706, 0.758, 16.437], [3.964, 4.384, 16.465], [1.222, 0.695, 16.678], [1.556, 4.343, 16.714], [3.493, 6.281, 17.722], [3.161, 2.62, 17.798], [1.132, 6.204, 18.011], [0.784, 2.551, 17.992], [4.57, 0.796, 18.786], [4.919, 4.445, 18.744], [1.892, 0.8, 19.32], [2.249, 4.451, 19.34], [3.808, 6.212, 20.052], [3.464, 2.569, 20.097], [0.855, 6.266, 20.366], [0.529, 2.644, 20.343], [3.962, 0.705, 21.37], [4.303, 4.357, 21.341], [1.013, 0.786, 21.641], [1.341, 4.407, 21.656], [2.893, 6.176, 22.366], [2.577, 2.544, 22.394], [5.561, 6.175, 22.969], [5.241, 2.552, 22.942], [3.693, 0.785, 23.71], [4.008, 4.416, 23.68], [1.298, 0.715, 23.973], [1.651, 4.357, 23.992], [3.53, 6.276, 24.96], [3.259, 2.641, 24.99], [1.153, 6.216, 25.307], [0.8, 2.587, 25.262]]}, "structure_relaxed_in_r2scan": {"lattice_angstrom": [[5.325, 0.0, 0.0], [0.659, 7.264, 0.0], [1.882, 1.466, 39.047]], "species": ["Ni", "Ni", "Ni", "Ni", "Ge", "Ge", "Ni", "Ni", "Ni", "Ge", "Ge", "Ga", "Ga", "O", "O", "O", "O", "O", "O", "Ga", "Ga", "Ga", "Ga", "O", "O", "O", "O", "O", "O", "Ga", "Ga", "Ga", "Ga", "O", "O", "O", "O", "O", "O", "Ga", "Ga", "Ga", "Ga", "O", "O", "O", "O", "O", "O", "Ga", "Ga", "Ga", "Ga", "O", "O", "O", "O", "O", "O", "Ga", "Ga", "Ga", "Ga", "O", "O", "O", "O", "O", "O", "Ga", "Ga", "Ga", "Ga", "O", "O", "O", "O", "O", "O", "Ga", "Ga", "Ga", "Ga", "O", "O", "O", "O", "O", "O", "Ge", "Ga", "Ga", "Ni", "Ge", "Ni", "Ni", "Ni", "Ni", "Ni", "Ge", "Ge", "Ni", "Ni", "Ni", "Ni", "Ge", "Ge", "Ni", "Ni", "Ni", "Ni", "Ge", "Ge", "Ni", "Ni", "Ni", "Ni", "Ge", "Ge", "Ni", "Ni", "Ni", "Ni", "Ge", "Ge", "Ni", "Ni", "Ni", "Ni", "Ge", "Ge", "Ni", "Ni", "Ni", "Ni", "Ge", "Ge"], "cartesian_positions_angstrom": [[3.027, 3.02, -13.079], [3.352, 6.579, -13.032], [0.76, 6.718, -12.573], [0.356, 2.921, -12.536], [1.688, 4.783, -11.745], [1.558, 1.058, -11.675], [3.91, 1.206, -11.496], [4.113, 4.61, -11.399], [2.321, 2.93, -10.632], [5.119, 6.478, -10.428], [3.65, 4.102, -9.172], [1.194, 2.52, -8.635], [1.338, 6.387, -8.52], [4.756, 3.138, -8.117], [2.967, 5.397, -8.098], [0.969, 0.817, -7.921], [0.538, 5.507, -7.109], [2.124, 2.971, -6.996], [3.521, 0.708, -6.897], [4.068, 2.497, -6.363], [4.424, 6.257, -6.203], [1.984, 4.674, -6.178], [1.738, 1.037, -6.185], [3.89, 4.341, -5.555], [2.492, 6.502, -5.476], [5.521, 1.821, -5.278], [2.833, 1.839, -4.674], [1.201, 4.345, -4.468], [5.133, 6.545, -4.451], [1.357, 2.582, -3.738], [4.298, 1.05, -3.738], [4.627, 4.682, -3.738], [1.687, 6.214, -3.738], [0.873, 0.713, -2.982], [4.781, 2.919, -2.982], [3.157, 5.448, -2.76], [5.819, 5.448, -2.225], [3.536, 0.713, -2.003], [2.119, 2.919, -2.003], [4.349, 6.214, -1.246], [1.965, 4.682, -1.246], [1.635, 1.05, -1.246], [4.019, 2.582, -1.246], [3.865, 4.345, -0.489], [2.449, 6.551, -0.489], [5.49, 1.816, -0.267], [2.827, 1.816, 0.267], [1.203, 4.345, 0.489], [5.111, 6.551, 0.489], [1.357, 2.582, 1.246], [4.298, 1.05, 1.246], [4.627, 4.682, 1.246], [1.687, 6.214, 1.246], [0.873, 0.713, 2.003], [4.781, 2.919, 2.003], [3.157, 5.448, 2.225], [0.494, 5.448, 2.76], [3.536, 0.713, 2.982], [2.119, 2.919, 2.982], [4.349, 6.214, 3.738], [1.965, 4.682, 3.738], [1.635, 1.05, 3.738], [4.019, 2.582, 3.738], [3.863, 4.346, 4.507], [2.446, 6.552, 4.495], [5.49, 1.817, 4.722], [2.828, 1.81, 5.256], [1.197, 4.357, 5.479], [5.102, 6.556, 5.483], [1.345, 2.582, 6.208], [1.67, 6.22, 6.217], [4.278, 1.047, 6.262], [4.621, 4.696, 6.248], [0.864, 0.708, 6.982], [4.788, 2.921, 6.995], [3.147, 5.465, 7.211], [5.797, 5.446, 7.768], [2.152, 2.898, 7.922], [3.557, 0.71, 8.025], [2.018, 4.665, 8.628], [1.657, 1.035, 8.682], [4.047, 2.6, 8.743], [4.364, 6.166, 8.861], [2.428, 6.566, 9.49], [3.818, 4.326, 9.55], [0.244, 1.922, 9.687], [2.713, 1.822, 10.269], [1.203, 4.365, 10.331], [5.125, 6.793, 10.481], [1.211, 2.726, 11.079], [1.452, 6.095, 11.074], [3.924, 0.996, 11.538], [4.014, 4.198, 11.587], [3.358, 6.017, 12.873], [5.232, 2.404, 12.953], [2.629, 2.71, 13.001], [0.852, 6.302, 13.374], [3.696, 0.621, 13.986], [4.241, 4.29, 14.1], [1.282, 4.217, 14.298], [1.21, 0.959, 14.254], [2.752, 6.128, 15.183], [2.634, 2.565, 15.375], [5.45, 6.109, 15.749], [5.231, 2.506, 15.629], [3.685, 0.756, 16.414], [3.947, 4.374, 16.448], [1.224, 0.694, 16.684], [1.549, 4.334, 16.734], [3.501, 6.274, 17.699], [3.154, 2.611, 17.783], [1.16, 6.195, 18.018], [0.793, 2.539, 17.994], [4.592, 0.796, 18.716], [4.938, 4.447, 18.688], [1.915, 0.8, 19.373], [2.268, 4.445, 19.39], [3.839, 6.203, 20.014], [3.492, 2.56, 20.06], [0.873, 6.281, 20.361], [0.541, 2.652, 20.342], [3.94, 0.708, 21.338], [4.278, 4.353, 21.311], [0.976, 0.805, 21.656], [1.303, 4.428, 21.662], [2.87, 6.191, 22.287], [2.553, 2.561, 22.322], [5.536, 6.186, 22.998], [5.209, 2.561, 22.975], [3.66, 0.805, 23.668], [3.982, 4.444, 23.639], [1.291, 0.729, 23.976], [1.644, 4.365, 23.981], [3.534, 6.294, 24.928], [3.27, 2.66, 24.948], [1.154, 6.215, 25.287], [0.795, 2.603, 25.245]]}}], "notes_on_the_results": {"notes": ["the search could add or remove atoms at the chemical potentials given, as if from a reservoir, and the interface energy includes what that gained; had the two crystals been their only source, with pure elements left over, the same cells would give 2.17 J/m², or less if those elements reacted in turn"]}, "run_times": ["structure search with the learned potential PET-MAD (137 atoms): 804 s on 16 vCPUs (AMD EPYC).", "r²SCAN relaxation in our DFT code (137 atoms): 515 s on 16 vCPUs (Intel Xeon).", "r²SCAN single point in our DFT code (137 atoms): 1,569 s on 16 vCPUs (Intel Xeon)."]}